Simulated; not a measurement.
{"formula": "MgZr2TiC", "space_group": "P4/mmm", "property": "relaxed structure and formation energy", "method": {"name": "r²SCAN", "program": "dft", "known_error": "On alloys and other crystals with few anions or none in our tests, it missed measured formation enthalpies by 0.05 eV per atom and volumes by 1.5% on average. Its competing phases and elements may have used any of our builds. Put on one zero, their energies agreed within 0.13 meV per atom in nine of ten, but about one magnetic run in fifty ended in another state."}, "notes": ["A learned potential took the relaxation's first steps, and DFT finished it. No distortion of lower symmetry was looked for, except any that an order of spins or orbitals brings, so the crystal may be unstable against one.", "The hull is built from a list of measured and predicted phases of these elements, in the same method. Most of those were relaxed by a learned potential and then loosely by DFT, which in a few left the potential's cell as it was.", "In our tests the cohesive energies of 22 transition metals missed by 0.4 eV per atom on average, and a compound carries its elements' errors in proportion.", "Our list of phases has no other structure of this formula, so none was compared."], "caution": "Some of these results are doubtful; see the notes after them.", "structure": {"cell": {"a": 4.593, "c": 4.27}, "sites": [["Mg", "1a", 0, 0, 0], ["Zr", "2e", 0, 0.5, 0.5], ["Ti", "1c", 0.5, 0.5, 0], ["C", "1d", 0.5, 0.5, 0.5]], "relaxed_in": "r²SCAN", "before_relaxation": {"source": "a calculated one from the Alexandria database", "space_group": "P4/mmm", "cell": {"a": 4.607, "c": 4.277}, "sites": [["Mg", "1a", 0, 0, 0], ["Zr", "2e", 0, 0.5, 0.5], ["Ti", "1c", 0.5, 0.5, 0], ["C", "1d", 0.5, 0.5, 0.5]]}}, "values": {"formation_energy_eV_per_atom": -0.39, "energy_above_hull_meV_per_atom": 68, "cohesive_energy_eV_per_atom": 5.47, "band_gap_eV": 0.0, "states_at_fermi_level_per_eV_per_atom": 0.29, "unenhanced_sommerfeld_coefficient_mJ_per_K2_per_mol_of_atoms": 0.69, "density_g_per_cm3": 4.91, "volume_Å3_per_atom": 18.02, "magnetic_order": "antiferromagnetic", "kind_of_order_is_decided_in_this_method": true, "net_moment_μB_per_formula_unit": 0.0, "dimensions_of_bonding": 3, "is_polar": false, "nearest_neighbours_Å": {"Ti–C": 2.13, "Zr–C": 2.3, "Mg–Zr": 3.14}, "neighbours": {"Mg": "8 Zr at 3.14 Å and 4 Ti at 3.25 Å [cuboctahedron]", "Zr": "2 C at 2.30 Å (180° apart), 4 Mg at 3.14 Å, 4 Ti at 3.14 Å and 4 Zr at 3.25 Å", "Ti": "2 C at 2.13 Å (180° apart), 8 Zr at 3.14 Å and 4 Mg at 3.25 Å", "C": "2 Ti at 2.13 Å and 4 Zr at 2.30 Å [CTi₂Zr₄ octahedron]"}, "lowest_mixture_of_other_formulas": [{"formula": "MgZr", "space_group": "P4/nmm", "share_of_atoms": 0.4, "formation_energy_eV_per_atom": -0.023, "structure_is_from": "OQMD"}, {"formula": "Ti3C2", "space_group": "Fddd", "share_of_atoms": 0.333, "formation_energy_eV_per_atom": -0.903, "structure_is_from": "Alexandria"}, {"formula": "Zr2C", "space_group": "Fd-3m", "share_of_atoms": 0.2, "formation_energy_eV_per_atom": -0.741, "structure_is_by_analogy": true}, {"formula": "Zr", "share_of_atoms": 0.067}], "energy_above_that_mixture_meV_per_atom": 68}, "notes_on_the_results": {"notes": ["The states at the Fermi level are averaged over about 0.1 eV. Its bands overlap so little that this average may be what gives it most of them, so they and the Sommerfeld coefficient are only rough.", "The formation energy is relative to hcp Mg, ω-Zr (lower in r²SCAN than its usual form), ω-Ti (lower in r²SCAN than its usual form) and graphite.", "Only some starts reach its moments, and DFT often gives such a metal moments that the real one lacks, so this one's may not be real.", "It has no gap, as the valence and conduction bands overlap, by at least 0.12 eV."]}, "run_times": {"relaxation_and_ground_state": ["The learned potential PET-MAD, first guess at the structure, which DFT may not use (5 atoms): 12 s on 4 vCPUs (AMD EPYC).", "r²SCAN single point, 14 runs: from 7 s (5 atoms, 360 k-points, light settings) to 30 s (10 atoms, 180 k-points, spin-polarised, light settings) on 4 vCPUs (AMD EPYC), summing to 3.2 min.", "r²SCAN single point (10 atoms, 8×8×8 k-mesh, spin-polarised): 16 s on 16 vCPUs (AMD EPYC).", "r²SCAN relaxation, 2 runs (5 atoms, 384 k-points, spin-polarised, 5 steps): 24 to 25 s each on 4 vCPUs (AMD EPYC).", "r²SCAN single point with band energies, 4 runs (10 atoms, 8×8×8 k-mesh, spin-polarised): from 12 s (bands at 26 k-points) to 29 s (bands at 351 k-points) on 16 vCPUs (AMD EPYC), summing to 70 s.", "Together these used 40 vCPU-minutes."]}}